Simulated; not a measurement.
{"formula": "LaFeSn3", "space_group": "I4mm", "property": "relaxed structure and formation energy", "method": {"name": "r²SCAN", "program": "dft", "known_error": "On magnetic metals in our tests, it missed measured formation enthalpies by 0.08 eV per atom and volumes by 2% on average. Its competing phases and elements may have used any of our builds. Put on one zero, their energies agreed within 0.13 meV per atom in nine of ten, but about one magnetic run in fifty ended in another state."}, "notes": ["A learned potential took the relaxation's first steps, and DFT finished it. No distortion of lower symmetry was looked for, except any that an order of spins or orbitals brings, so the crystal may be unstable against one.", "The values with spin–orbit coupling rest on a further run, with no atom moved and the spins started along c. All the others leave it out.", "The hull is built from a list of measured and predicted phases of these elements, in the same method. Most of those were relaxed by a learned potential and then loosely by DFT, which in a few left the potential's cell as it was.", "In our tests the cohesive energies of 22 transition metals missed by 0.4 eV per atom on average, and a compound carries its elements' errors in proportion.", "The states at the Fermi level are averaged over about 0.1 eV.", "A label such as Sn1 counts that element's sites, in the structure's order.", "The formation energy is relative to double hcp La, ferromagnetic bcc Fe and grey Sn.", "Our list of phases has no other structure of this formula, so none was compared.", "r²SCAN puts the magnetic metals Cr, Fe and Co too low in energy beside many of their compounds, so one that has been made can seem unstable, most of all where that element is among its competing phases. In our tests, the formation energies of CoSb, Co₂P, Zr₂Co, HfCo₂, FeGe, FeSi and Cr₃Si lay about 0.1 to 0.2 eV per atom above measured ones, but those of Pt's alloys with Cr or Fe (CrPt₃, FePt, FePt₃ and Fe₃Pt) lay about as far below. r²SCAN puts grey tin, the reference for Sn, about 0.1 eV per atom too far below white tin, the metal (against the real difference in Mehl et al., arXiv:2010.07168). So a metal's formation energy can be about 0.1 eV too high for each Sn atom, as our fit to measured intermetallics also finds, with a wide scatter. That changes its energy above the hull only where elemental Sn is a competing phase.", "r²SCAN can give a metal moments that are too large, or that the real one lacks, and can choose the wrong order."], "structure": {"cell": {"a": 4.804, "c": 10.773}, "sites": [["La", "2a", 0, 0, 0], ["Fe", "2a", 0, 0, 0.3125], ["Sn", "2a", 0, 0, 0.5441], ["Sn", "4b", 0, 0.5, 0.2343]], "relaxed_in": "r²SCAN", "before_relaxation": {"source": "a calculated one from the Alexandria database", "space_group": "I4mm", "cell": {"a": 4.745, "c": 10.856}, "sites": [["La", "2a", 0, 0, 0], ["Fe", "2a", 0, 0, 0.3202], ["Sn", "2a", 0, 0, 0.5456], ["Sn", "4b", 0, 0.5, 0.2407]]}}, "values": {"formation_energy_eV_per_atom": -0.325, "energy_above_hull_meV_per_atom": 124, "cohesive_energy_eV_per_atom": 4.0, "band_gap_eV": 0.0, "states_at_fermi_level_per_eV_per_atom": 0.46, "unenhanced_sommerfeld_coefficient_mJ_per_K2_per_mol_of_atoms": 1.08, "density_g_per_cm3": 7.36, "volume_Å3_per_atom": 24.87, "magnetic_order": "ferromagnetic", "kind_of_order_is_decided_in_this_method": true, "net_moment_μB_per_formula_unit": 1.34, "formation_energy_with_spin_orbit_eV_per_atom": -0.325, "band_gap_with_spin_orbit_eV": 0.0, "states_at_fermi_level_with_spin_orbit_per_eV_per_atom": 0.46, "dimensions_of_bonding": 3, "is_polar": true, "nearest_neighbours_Å": {"Fe–Sn": 2.49, "La–Fe": 3.37}, "neighbours": {"La": "1 Fe at 3.37 Å and 12 Sn (4 at 3.43, 4 at 3.48 and 4 at 3.74 Å)", "Fe": "5 Sn (1 at 2.49 and 4 at 2.55 Å) and 1 La at 3.37 Å", "Sn1": "1 Fe at 2.49 Å, 4 Sn at 3.16 Å and 4 La at 3.43 Å", "Sn2": "2 Fe at 2.55 Å (141° apart), 6 Sn (2 at 3.16 and 4 at 3.40 Å) and 4 La (2 at 3.48 and 2 at 3.74 Å)"}, "lowest_mixture_of_other_formulas": [{"formula": "La2Sn5", "space_group": "Cmmm", "share_of_atoms": 0.7, "formation_energy_eV_per_atom": -0.641, "structure_is_from": "the Materials Project"}, {"formula": "Fe", "share_of_atoms": 0.2}, {"formula": "Sn", "share_of_atoms": 0.1}], "energy_above_that_mixture_meV_per_atom": 124}, "notes_on_the_results": {"notes": ["The relaxed crystal is itself among the listed phases, one built by analogy with a form of LaFeGe₃."]}, "run_times": {"relaxation_and_ground_state": ["The learned potential PET-OMat, first guess at the structure, which DFT may not use (5 atoms): 7 s on 4 vCPUs (AMD EPYC).", "r²SCAN single point, 10 runs: from 5 s (5 atoms, 256 k-points, light settings) to 24 s (5 atoms, 800 k-points, spin-polarised) on 4 vCPUs (AMD EPYC), summing to 1.9 min.", "r²SCAN single point, 5 runs (spin-polarised): from 8 s (10 atoms, 128 k-points, light settings) to 35 s (20 atoms, 192 k-points) on 16 vCPUs (AMD EPYC), summing to 83 s.", "r²SCAN relaxation, 3 runs (spin-polarised): from 15 s (5 atoms, 400 k-points, 5 steps) to 58 s (10 atoms, 192 k-points, 6 steps) on 16 vCPUs, summing to 1.7 min.", "r²SCAN single point with band energies (5 atoms, 800 k-points, bands at 153 k-points, spin-polarised): 9 s on 16 vCPUs (AMD EPYC).", "r²SCAN single point with density of states (5 atoms, 147 k-points, 1,176-point k-mesh for the density of states, spin-polarised): 20 s on 4 vCPUs (AMD EPYC).", "r²SCAN+SOC single point with density of states (5 atoms, 147 k-points, 1,176-point k-mesh for the density of states): 12 s on 16 vCPUs (AMD EPYC).", "Together these used 64 vCPU-minutes."]}}